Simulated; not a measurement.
{"formula": "Zn3AsP", "space_group": "P2_1/m", "property": "spin–orbit splittings at the band edges", "method": {"name": "r²SCAN with spin–orbit coupling", "program": "dft", "known_error": "In our tests on 11 semiconductors with no atom heavier than tellurium, r²SCAN's split-off energies were typically 5% under the measured ones (in Carrier and Wei, arXiv:cond-mat/0403409), while its gaps are usually too narrow, and its spin splittings have had only one test against measurement (Sakano et al., arXiv:1205.3005)."}, "notes": ["The bands, and so the gap, were made self-consistent with spin–orbit coupling, with no atom moved.", "The crystal has an inversion, which with time reversal keeps every level twofold, so no band's spins are split.", "Coordinates of k are in the reciprocal axes of the conventional cell."], "caution": "The crystal's structure or ground state is in some doubt; see the notes after the results.", "values": {"r²SCAN_gap_without_the_coupling_eV": 0.12, "r²SCAN_gap_with_the_coupling_eV": 0.12, "valence_top_at": "near k = (0, 0.03, 0.01)", "conduction_bottom_at": "near k = (0.06, 0, −0.11)", "valence_spin_splitting_meV": 0, "valence_spin_splitting_coefficient_α_eV_Å": 0, "conduction_spin_splitting_meV": 0, "conduction_spin_splitting_coefficient_α_eV_Å": 0}, "structure": {"cell": {"a": 5.61, "b": 4.101, "c": 8.419, "beta": 91.51}, "sites": [["Zn", "2e", 0.0048, 0.25, 0.3447], ["Zn", "2e", 0.4878, 0.25, 0.3478], ["Zn", "2e", 0.8139, 0.25, 0.006], ["As", "2e", 0.2522, 0.25, 0.606], ["P", "2e", 0.2457, 0.25, 0.1109]], "relaxed_in": "r²SCAN", "starting_structure": "a calculated one from the Alexandria database"}, "ground_state": {"method": "r²SCAN", "program": "dft", "energy_above_hull_meV_per_atom": 86, "magnetic_order": "none"}, "notes_on_the_results": {"notes": ["Without the coupling, neither edge is a threefold level that lies clear of the other bands, so no split-off energy is given.", "The remaining notes are on the crystal's structure and ground state.", "In r²SCAN, a gap as narrow as this crystal's is often half the real one, or less."]}, "run_times": {"this_property": ["r²SCAN+SOC single point with band energies (10 atoms, 80 k-points, with a search for the band edges over many further k-points): 19 s on 16 vCPUs (AMD EPYC)."]}}